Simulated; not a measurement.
{"formula": "Cu3AsS4", "space_group": "Pmn2_1", "property": "vacancy", "of": {"defect": "As vacancy", "charge": 0}, "method": {"name": "r²SCAN supercell, relaxed in a fixed cell", "program": "dft", "known_error": "In 25 pure metals the vacancy's energy was 0.3 eV from the measured one on average and up to 1.1 eV off, and five vacancies other than O's in compounds with a gap were 0.2 to 1.1 eV too low; no alloy or metallic compound was checked, and of magnetic compounds only two oxides, whose O vacancies were 0.3 and 0.9 eV too high."}, "notes": ["Those differ slightly, which adds to the error of any difference between the runs, and can by itself fail a check.", "It is in a supercell of 64 atoms that repeats every 11.5 Å.", "In the compound the chemical potential of As is at most its element's, and wherever it is lower, the vacancy costs less by as much.", "A hybrid might put the form with bonded anions lowest, since a functional without exact exchange favours holes that are spread out. HSE with 34.5% exact exchange and spin–orbit coupling puts the Te–Te pair of CdTe's Cd vacancy 0.52 eV under the tetrahedral form (Kavanagh et al., arXiv:2103.00984).", "This functional tends to spread holes that may really be localised, with a distortion and a deep level, and no starting structure was made to localise a single one.", "Only the neutral defect was calculated, though in a crystal with a gap a charged one may cost less.", "The remaining notes are on the crystal's structure and ground state.", "r²SCAN puts Cu's and Ag's filled d levels too high, so such a compound's gap is typically 0.6 to 1.1 eV too narrow, and can close."], "caution": "Some of these results are doubtful; see the notes after them.", "structure": {"cell": {"a": 7.373, "b": 6.407, "c": 6.127}, "sites": [["Cu", "2a", 0, 0.1595, 0], ["Cu", "4b", 0.2494, 0.3285, 0.5047], ["As", "2a", 0, 0.83, 0.498], ["S", "2a", 0, 0.1575, 0.3719], ["S", "2a", 0, 0.8268, 0.8646], ["S", "4b", 0.2489, 0.6626, 0.3747]], "relaxed_in": "r²SCAN", "starting_structure": "a measured one from the Crystallography Open Database"}, "values": {"formation_energy_with_its_atom_put_in_its_element_eV": 2.6, "the_same_with_no_atom_moved_eV": 3.01, "element_as": "black As (space group Cmce, not its usual form)", "change_of_net_moment_muB": null}, "ground_state": {"method": "r²SCAN", "program": "dft", "energy_above_hull_meV_per_atom": 24, "magnetic_order": "none"}, "notes_on_the_results": {"notes": ["Relaxing moves the nearest atoms: 4 S by 0.07 Å inwards on average.", "It has a moment of 1.22 μB. This cell's electrons don't divide between the spins in whole numbers, as a lone defect's would, so its moment is unsure. The crystal's gap in r²SCAN is 0.16 eV, and the vacancy leaves 2.0 holes in the valence band or near it. Electrons or holes crowd the band of so small a cell, and an estimate of that, 0.03 eV, has been taken off the energy.", "A learned potential (PET-OMat) gave DFT its first guess. It also pushed the atoms around this vacancy to look for other minima, and the lowest that it reached in that way led DFT to a higher form. Four further starting structures for DFT had a new bond between two of the vacancy's anions. Those gave no clearly lower form. Also relaxed: the same site from a starting structure with bonded anions, 0.37 eV higher (its largest move is S's 1.18 Å and its shortest new contact is S–S at 2.21 Å); the same site from a pushed guess, 0.38 eV higher (its largest move is S's 0.79 Å, its shortest new contact is S–S at 2.12 Å and its highest filled level lies about 0.0 eV above the valence band); the same site from a starting structure with bonded anions, 0.48 eV higher (its largest move is S's 0.98 Å and its shortest new contact is S–S at 2.28 Å)."]}, "run_times": {"this_property": ["The learned potential PET-OMat, relaxations of a supercell with a vacancy (63 atoms, 1 defect position): 45 s on 16 vCPUs (AMD EPYC).", "r²SCAN relaxation in a fixed cell, 13 runs (2×2×2 k-mesh): from 43 s (64 atoms, 5 steps) to 2.5 min (63 atoms, spin-polarised, 6 steps) on 16 vCPUs (AMD EPYC), summing to 17 min.", "r²SCAN single point, 20 runs (63 atoms, 2×2×2 k-mesh, spin-polarised): 41 to 99 s each on 16 vCPUs (AMD EPYC), summing to 22 min.", "r²SCAN single point, 2 runs (16 atoms): 23 s (32 k-points) and 84 s (180 k-points) on 4 vCPUs (AMD EPYC).", "r²SCAN single point, with its SCF unconverged (63 atoms, 2×2×2 k-mesh, spin-polarised): 11 min on 16 vCPUs (AMD EPYC).", "r²SCAN single point (63 atoms, 2×2×2 k-mesh, spin-polarised): 32 min on 32 vCPUs (Intel Xeon).", "r²SCAN single point (63 atoms, 45 k-points, spin-polarised): 16 min on 16 vCPUs (AMD EPYC).", "Together these used 35 vCPU-hours.", "Its runs, timed or not, include those on the perfect crystal, but not any shared ones behind its element's energy."]}}